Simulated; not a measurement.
{"formula": "Ti2FeIrSb2", "space_group": "R3m", "property": "orbital make-up of the electronic states", "method": {"name": "r²SCAN, with Löwdin's projections of the states", "program": "our DFT code", "known_error": "In our tests on 61 crystals, our DFT code and VASP agreed within 0.05 eV on a centre and 1 point on a share nine times in ten, but another choice of orbitals often changes a share by 10 to 60% of itself, and typically moves a centre by 0.1 eV, or by 0.3 for an early metal's d and 0.7 for a metal's p."}, "notes": ["Our DFT code projects the states on free atoms' orbitals, made orthogonal by Löwdin's method, and our own script averages over energy, so counts and shares are approximate.", "A shell's centre is the mean energy of the middle 80% of its filled states, over all its element's atoms, and its marks are the means around their 10% and 90% points. Its count includes its share of the bonds, so a formally empty shell has one too.", "Energies are from the Fermi level, and states are counted down to −12 eV, or −17 for Ti 3d, Sb 5s and Sb 5p. A shell may have gaps between its marks, so its centre is a mean and needn't be a level. Weight in a distant band can pull a mark far out, and the centre too.", "Densities of states are of both spins, and are converged to about 5%, except beside narrow peaks and in dips. Those at the Fermi level are averaged over about 0.1 eV, so beside a steep edge they take in its tail.", "The rest of the states lies in shells that aren't named, such as most elements' outer s, or in no orbital, as between the atoms. Most metals' empty p shells aren't projected on, so their neighbours' counts and shares take in part of that weight.", "These states are calculated without spin–orbit coupling, which would split Ir 5d and Sb 5p.", "The remaining notes are on the crystal's structure and ground state.", "r²SCAN puts the magnetic metals Cr, Fe and Co too low in energy beside many of their compounds, so one that has been made can seem unstable, most of all where that element is among its competing phases.", "r²SCAN can give a metal moments that are too large, or that the real one lacks, and can choose the wrong order."], "caution": "The crystal's structure or ground state is in some doubt; see the notes after the results.", "structure": {"cell": {"a": 4.27, "c": 21.162}, "sites": [["Ti", "3a", 0, 0, 0], ["Ti", "3a", 0, 0, 0.4961], ["Fe", "3a", 0, 0, 0.1236], ["Ir", "3a", 0, 0, 0.6242], ["Sb", "3a", 0, 0, 0.2438], ["Sb", "3a", 0, 0, 0.7505]], "relaxed_in": "r²SCAN", "starting_structure": "a calculated one, made by putting other elements into a structure from the Materials Project or the Crystallography Open Database and relaxing it with the learned potential PET-OMat"}, "values": {"filled_shells": {"Ti 3d": {"electrons_per_atom": 2.9, "centre_eV": -1.73, "lower_mark_eV": -4.8, "upper_mark_eV": -0.4}, "Fe 3d": {"electrons_per_atom": 6.9, "centre_eV": -2.06, "lower_mark_eV": -3.7, "upper_mark_eV": -0.7}, "Ir 5d": {"electrons_per_atom": 8.2, "centre_eV": -3.13, "lower_mark_eV": -4.9, "upper_mark_eV": -1.4}, "Sb 5s": {"electrons_per_atom": 1.6, "centre_eV": -10.28, "lower_mark_eV": -11.1, "upper_mark_eV": -6.7}, "Sb 5p": {"electrons_per_atom": 3.7, "centre_eV": -3.76, "lower_mark_eV": -5.7, "upper_mark_eV": -1.0}}, "states_at_the_fermi_level_per_eV_per_atom": 0.39, "mean_states_per_eV_per_atom_in_ranges_from_the_fermi_level": {"−1.5 to 0 eV": 0.94, "−0.3 to 0 eV": 0.61, "0 to 0.3 eV": 0.32, "0 to 1.5 eV": 0.36}, "shares_at_the_fermi_level_percent": {"Fe 3d": 39, "Ti 3d": 39, "Sb 5p": 7, "Ir 5d": 5, "the rest": 9}, "states_at_the_fermi_level_per_eV_per_atom_of_its_element": {"Ti 3d": 0.46, "Fe 3d": 0.93, "Ir 5d": 0.12, "Sb 5s": 0.004, "Sb 5p": 0.087}}, "ground_state": {"method": "r²SCAN", "program": "our DFT code", "energy_above_hull_meV_per_atom": 34, "magnetic_order": "ferrimagnetic", "kind_of_order_is_decided_in_this_method": false}, "notes_on_the_results": {"notes": ["Within 1.5 eV of the Fermi level the density of states, per eV and atom and averaged over about 0.1 eV, is highest (1.54) at −1.10 eV. It stays above half of that from −1.48 to −0.63 eV. Within 1.5 eV of the Fermi level it is lowest (0.015) at +0.85 eV.", "The remaining notes are on the crystal's structure and ground state.", "The magnetic order is undecided, since the lowest states are too close to rank with confidence."]}, "run_times": {"this_property": ["Our DFT code, r²SCAN single point with density of states (6 atoms, 10×10×10 k-mesh, 18×18×18 k-mesh for the density of states, spin-polarised): 90 s on 16 vCPUs (AMD EPYC)."]}}